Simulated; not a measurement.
{"property": "adsorption energy", "adsorbate": "HBr", "adsorbate_name": "hydrogen bromide", "adsorbate_formula": "HBr", "surface": "TiN(111), with a full layer of O in the places of the next N, and H on one O in three", "series": ["Adsorption of the hydrides of Ge, As, Se and Br on TiN(111), with a full layer of O in the places of the next N, and H on one O in three, changing the element", "Adsorption of the hydrogen halides on TiN(111), with a full layer of O in the places of the next N, and H on one O in three, changing the halogen", "Adsorption of HBr on the metals, nitrides and oxides that meet in selective deposition, changing the surface", "Adsorption of HBr on TiN(111), changing how the surface is ended"], "definition": "The energy of the slab with one adsorbate, less those of the relaxed clean slab and the free adsorbate, so that a negative one means binding. It has no zero-point, thermal or spin–orbit term.", "method": "Plane-wave PAW DFT, with a dipole correction and Gaussian smearing of 0.2 eV, extrapolated to none. r²SCAN+rVV10 relaxed the slabs at a cutoff of 570 eV with a shifted 2×2 mesh, and their energies are single points with a shifted 3×3 mesh. rev-vdW-DF2 and vdW-DF2 each relaxed the lowest structure and its references again, with no search of its own (so a looser form may be lower in it) and with the slab scaled to its own lattice, at 510 eV (570 for vdW-DF2). The free adsorbate is in a box, at Γ with 0.01 eV of smearing. The DFT code's cutoffs are the middle of a smooth edge, and its single points have its search for lower electronic states. The slab's runs have no spin.", "slab": "The slab was cut from the bulk crystal, with 7 atomic layers, of which 4 are Ti. The lowest 3 are held at the bulk's places. A held layer of O covers its back. Its cell has 48 Ti, 36 N, 24 O and 4 H, and one adsorbate on one side, which is 1.08 per nm².", "search": "The learned potential PET-MAD with D3 and another learned potential proposed poses from 208 starts and 24 further moves. DFT took a few steps in 10 trials, and went on to relax 4. The search was for the whole molecule, and didn't look for its reactions, whose products may lie much lower. Starts were put in contact, so a barrier may lie between the gas and a structure here.", "known_errors": "This sort of face wasn't checked against measurements. On others r²SCAN+rVV10 mostly bound small adsorbates too strongly, with mean errors of 23% for atoms, radicals and CO on bare metals, 31% for other molecules there and 41% on bare conducting compounds. Against the RPA on its own structures, on Cu, Ru, Mo and TiN, r²SCAN+rVV10 bound molecules more strongly by 0.42 eV on average (44%, in 38 cases), and atoms and radicals by 0.45 eV (12%, in 17). rev-vdW-DF2 did so by 21% and 13%. In 70 random cases, two searches that were at least as thorough as this one differed by over 0.05 eV in five (by up to 1.2 eV, or about 50%), and in a sixth only one of them found a minimum with the molecule whole. So a lower structure is missed in a few per cent or more. In 25 cases, 1.3 to 2 times the area moved the energy by 0.02 eV on average (1%), and 0.19 at most. On ten metallic faces two more held layers moved CO's and O's energies by 0.06 eV on average (2%), and by 0.13 at most.", "notes": ["The full, ordered layer is an idealised ending."], "adsorption_energy_eV": {"r²SCAN+rVV10": -0.29, "rev-vdW-DF2": -0.26, "vdW-DF2": -0.28}, "agreement": "The 3 functionals agree on the sign. They span 0.03 eV, or 10% of r²SCAN+rVV10's value.", "lower_product_from_another_start": {"about": "So in r²SCAN+rVV10 the whole adsorbate is at best metastable. The barrier to this wasn't calculated and may be high, and other products may lie lower.", "binding": "It is split into Br (with no bond to the surface) and H (bonded to the surface's O). Within the adsorbate 1 Br–H bond opened.", "energy_from_the_same_zero_eV": {"r²SCAN+rVV10": -0.73, "rev-vdW-DF2": -0.64, "vdW-DF2": -0.41}}, "in_r²SCAN+rVV10": {"geometry": {"about": "A bond here is a distance within 0.4 Å of the sum of two covalent radii, or 0.3 Å with H.", "binding": "No atom of it is within bonding distance of the surface. It accepts 1 hydrogen bond.", "hydrogen_bonds_ang": [{"surface O–H···Br": 2.72}], "height_of_its_lowest_Br_over_the_outermost_O_ang": 2.75, "its_most_changed_bonds_free_and_adsorbed_ang": {"Br–H": [[1.418, 1.425]]}, "largest_move_in_the_slab_but_for_H_ang": {"Ti": 0.01}, "shortest_distance_to_its_periodic_images_ang": 10.03}, "parts_of_the_energy_eV": {"straining_the_slab": 0.0, "straining_the_adsorbate": 0.0, "joining_the_two_in_those_shapes": -0.29}, "rVV10's_term_within_the_whole_eV": -0.14, "bader_charges_e": {"net_on_the_adsorbate's_atoms": 0.0, "at_its_closest_bonds_before_and_after": {"surface H (which had bonds to 1 O)": [0.61, 0.61], "adsorbate Br": [-0.13, -0.1]}}, "dipole_of_the_free_adsorbate_debye": 0.83, "work_function_clean_and_covered_eV": [3.53, 3.32], "vibrations": {"about": "Harmonic and unscaled. The slab is fixed. Modes against the surface are rough, and those under 100 cm⁻¹ aren't listed.", "free_per_cm": [2640], "adsorbed_per_cm": [2584, 318, 264], "change_of_zero_point_energy_on_adsorption_eV": 0.04}, "structure": {"about": "In Å, from the slab's nearest atom, with z along the outward normal.", "cell_ang": [[10.347, 0.0, 0.0], [-5.174, 8.961, 0.0], [0.0, 0.0, 27.0]], "adsorbate": ["Br -0.06 -2.11 1.72", "H -0.08 -1.65 3.07"], "nearest_atoms_of_the_slab": ["H 0.00 0.00 0.00", "O 0.00 -2.91 -1.07", "O 0.00 0.07 -0.96", "H -2.58 -4.39 0.00", "O -2.58 -1.42 -1.07", "H 2.58 -4.40 0.00", "O 2.59 -1.42 -1.07", "Ti 0.91 -1.48 -2.10", "Ti -1.68 -2.84 -2.09", "O -2.58 -4.40 -0.96"]}}, "as_the_other_functionals_relaxed_it": {"rev-vdW-DF2": {"lattice_longer_by_percent": 0.1, "distance_from_its_Br_to_O_ang": 2.93}, "vdW-DF2": {"lattice_longer_by_percent": 2.5, "binding": "No atom of it is within bonding distance of the surface, and it has no ordinary hydrogen bond.", "distance_from_its_Br_to_O_ang": 2.99}}, "orbital_levels_from_the_vacuum_eV": {"about": "An empty level within 1.2 eV of the vacuum is left out.", "r²SCAN+rVV10": {"free_adsorbate": {"highest_filled": -7.74}}}, "runs_below": "They are those on the slab with its adsorbate, and any that ran out of memory. The references' had like inputs, and are left out with their warnings. The first steps were stopped after six on purpose, which the DFT code can call a failure.", "run_times": ["relaxations with a learned potential, and not DFT (114 atoms): 19 s on one shared H100.", "search for poses with the learned potential PET-MAD-S 1.6.0 and D3 (114 atoms): 424 s on 16 vCPUs (Intel Xeon).", "r²SCAN+rVV10 first steps from several poses in the DFT code, 3 runs (114 atoms): 414 to 887 s each on 8 vCPUs (AMD EPYC).", "r²SCAN+rVV10 relaxation, 3 runs (114 atoms): 112 to 246 s each on 8 vCPUs (AMD EPYC).", "r²SCAN+rVV10 forces at displaced structures, for vibrations, in the DFT code (114 atoms): 1,040 s on 8 vCPUs (AMD EPYC).", "r²SCAN+rVV10 single point, 2 runs (114 atoms): 544 to 656 s each on 8 vCPUs (AMD EPYC).", "rev-vdW-DF2 relaxation, 2 runs (114 atoms): 169 to 184 s each on 8 vCPUs (AMD EPYC).", "rev-vdW-DF2 single point, 2 runs (114 atoms): 130 to 165 s each on 8 vCPUs (AMD EPYC).", "vdW-DF2 relaxation, 2 runs (114 atoms): 216 to 286 s each on 8 vCPUs (AMD EPYC).", "vdW-DF2 single point, 2 runs (114 atoms): 163 to 164 s each on 8 vCPUs (AMD EPYC)."]}